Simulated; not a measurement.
{"formula": "MnPt2Sn4", "space_group": "R-3m", "property": "electric field gradients and quadrupole couplings", "method": {"name": "r²SCAN", "program": "dft", "known_error": "These runs use the DFT code's usual PAW data, as the ground state did."}, "notes": ["The gradients are for atoms at rest. Vzz is the tensor's principal value of largest size. A coupling is the size of eQVzz/h, for the isotope's tabulated quadrupole moment Q (Stone, IAEA, INDC(NDS)-0833, 2021). A site's number counts its element's sites in the structure's order.", "Spin–orbit coupling is left out, which can move the gradients at and beside Pt and Sn. In our tests it moved some heavy elements' by next to nothing, and Bi's in Bi₂Se₃ by over half.", "We haven't compared a gradient at Pt with measurement, so the known error doesn't cover it.", "The gradients are those of the magnetic state, whose order, uneven filling of the orbitals or slight distortion can give a site a gradient or an asymmetry that the structure's symmetry forbids. Where it makes a site's atoms differ, the largest is given. An NQR line leaves out the hyperfine field of that order, which would split it.", "The remaining notes are on the crystal's structure and ground state.", "r²SCAN puts grey tin, the reference for Sn, about 0.1 eV per atom too far below white tin, the metal (against the real difference in Mehl et al., arXiv:2010.07168). So a metal's formation energy can be about 0.1 eV too high for each Sn atom, as our fit to measured intermetallics also finds, with a wide scatter. That changes its energy above the hull only where elemental Sn is a competing phase.", "r²SCAN can give a metal moments that are too large, or that the real one lacks, and can choose the wrong order."], "caution": "Some of these results are doubtful; see the notes after them.", "values": {"sites": {"Mn": {"Vzz_1e21_V_per_m2": -7.36, "asymmetry": 0.0, "isotope": "55Mn", "quadrupole_coupling_size_MHz": 58.7, "highest_NQR_line_MHz": 17.6}, "Pt": {"Vzz_1e21_V_per_m2": -2.99, "asymmetry": 0.0, "Vzz_axis": "along c (along its bonds to Mn and Sn)"}, "Sn1": {"Vzz_1e21_V_per_m2": 6.74, "asymmetry": 0.0}, "Sn2": {"Vzz_1e21_V_per_m2": 8.28, "asymmetry": 0.0}}}, "structure": {"cell": {"a": 4.37, "c": 27.448}, "sites": [["Mn", "3a", 0, 0, 0], ["Pt", "6c", 0, 0, 0.0965], ["Sn", "6c", 0, 0, 0.2011], ["Sn", "6c", 0, 0, 0.3851]], "relaxed_in": "r²SCAN", "starting_structure": "a calculated one from the Alexandria database"}, "ground_state": {"method": "r²SCAN", "program": "dft", "energy_above_hull_meV_per_atom": 3, "magnetic_order": "antiferromagnetic"}, "notes_on_the_results": {"notes": ["At Pt, a coarser mesh of k-points changes the gradient by 9%.", "By Löwdin's projections in the DFT code, Pt's d orbitals hold 9.04 electrons, and dxy + dx²−y² − (dxz + dyz)/2 − dz² is +0.01, with z along the axis of Vzz. These counts move charge from anions to cations, so they compare only between sites with like neighbours, and to about 0.03 electron. A positive imbalance makes Vzz more positive, but uneven p orbitals, which aren't counted, often outweigh it.", "The gradient at Pt is what is left of large parts that cancel.", "At Mn, Sn1 and Sn2, a coarser mesh of k-points may change the gradient by up to a quarter, or by 0.04 × 10²¹ V/m² where it is small."]}, "run_times": {"this_property": ["r²SCAN single point with electric field gradients (14 atoms, 675 k-points, spin-polarised): 46 s on 16 vCPUs (Intel Xeon).", "r²SCAN single point with electric field gradients on a coarser k-mesh as a check (14 atoms, 361 k-points, spin-polarised): 4.1 min on 4 vCPUs (Intel Xeon).", "r²SCAN single point (14 atoms, 361 k-points, spin-polarised): 51 s on 16 vCPUs (AMD EPYC).", "Together these used 42 vCPU-minutes."]}}